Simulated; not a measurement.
{"formula": "ZnPuF6·3H2O", "space_group": "P-1", "property": "relaxed structure and formation energy", "method": {"name": "r²SCAN+U (U = 1 eV on Pu)", "program": "dft", "known_error": "On 18 oxides and halides of Np and Pu in our tests, each left out of the fit of its elements' energies, it missed measured formation enthalpies by 0.04 eV per atom on average, but, partly against estimated enthalpies, it put some halides 0.05 to 0.27 too low."}, "notes": ["The values with spin–orbit coupling rest on a further run, with no atom moved and the spins started along c. All the others leave it out.", "The hull is built from a list of measured and predicted phases of these elements, in the same method. Most of those were relaxed by a learned potential and then loosely by DFT, which in a few left the potential's cell as it was.", "The energies of the metals with a U, and of O₂, F₂ and Cl₂, each have a shift that is fitted to measured formation enthalpies.", "The density takes Pu's mass number as 244.", "The formation energy leaves out zero-point energy, which matters with so much hydrogen.", "A label such as Zn1 counts that element's sites, in the structure's order.", "Our list of phases has no other structure of this formula, so none was compared.", "The moments on plutonium are the spins alone, without the orbital moment, which opposes the spin and is usually as large or larger. The real moments on plutonium, and their order, may be quite different, or they may vanish.", "Plutonium has no stable isotope, so this crystal is radioactive.", "The formation energy isn't corrected for spin–orbit coupling.", "In our tests on NpO₂ and PuO₂, the gap in r²SCAN+U was 0.9 to 1.4 eV too narrow (against the measured gaps in McCleskey et al., J. Appl. Phys. 113, 013515, 2013).", "r²SCAN+U can choose the wrong magnetic order, or give one to a crystal that really has none."], "caution": "Some of these results are doubtful; see the notes after them.", "values": {"formation_energy_eV_per_atom": -2.198, "energy_above_hull_meV_per_atom": 0, "band_gap_eV": 2.51, "gap_is_direct": true, "least_direct_gap_eV": 2.51, "density_g_per_cm3": 4.83, "volume_Å3_per_atom": 9.66, "magnetic_order": "ferromagnetic", "kind_of_order_is_decided_in_this_method": false, "net_moment_μB_per_formula_unit": 4.0, "band_gap_with_spin_orbit_eV": 2.48, "dimensions_of_bonding": 3, "is_polar": false, "nearest_neighbours_Å": {"O–H": 0.97, "H–F": 1.67, "Zn–F": 1.99, "Pu–F": 2.23}, "neighbours": {"Zn1 and Zn2": "4 F at 1.99 to 2.03 Å and 2 O at 2.12 to 2.13 Å [ZnF₄O₂ octahedron, angles 84 to 96°]", "Pu": "8 F at 2.23 to 2.36 Å and 1 O at 2.48 Å", "O1 and O2": "2 H at 0.97 to 0.98 Å (106° apart) and 1 Zn at 2.12 to 2.13 Å", "O3": "2 H at 0.97 and 0.98 Å (112° apart) and 1 Pu at 2.48 Å", "H1 and H3": "1 O at 0.98 Å, facing 1 F at 1.67 to 1.69 Å (O–H···F 164 to 168°)", "H2 and H5": "1 O at 0.97 Å, facing 1 F at 1.94 to 1.98 Å (O–H···F 139 to 148°)", "H4 and H6": "1 O at 0.97 to 0.98 Å, facing 1 O at 1.87 Å (O–H···O 158 to 160°)", "F1 and F5": "1 H at 1.67 to 1.69 Å (bonded to another atom), 1 Zn at 2.02 to 2.03 Å and 1 Pu at 2.28 to 2.29 Å", "F2 and F4": "1 H at 1.94 to 1.98 Å (bonded to another atom) and 2 Pu at 2.31 to 2.36 Å (Pu–F–Pu 115 to 116°)", "F3 and F6": "1 Zn at 1.99 to 2.00 Å and 1 Pu at 2.23 to 2.24 Å"}, "shortest_distances_of_other_pairs_Å": {"Pu–Pu": 3.95, "Zn–Pu": 3.97}, "lowest_mixture_of_other_formulas": [{"formula": "ZnF2·4H2O", "space_group": "Pca2_1", "share_of_atoms": 0.662, "formation_energy_eV_per_atom": -1.406, "structure_is_from": "the Materials Project"}, {"formula": "PuF4", "space_group": "C2/c", "share_of_atoms": 0.294, "formation_energy_eV_per_atom": -3.89, "structure_is_from": "the Materials Project"}, {"formula": "ZnF2", "space_group": "P4_2/mnm", "share_of_atoms": 0.044, "formation_energy_eV_per_atom": -2.605, "structure_is_from": "the Materials Project"}], "energy_above_that_mixture_meV_per_atom": -8}, "structure": {"cell": {"a": 6.932, "b": 6.938, "c": 7.882, "alpha": 87.34, "beta": 89.15, "gamma": 60.21}, "sites": [["Zn", "1a", 0, 0, 0], ["Zn", "1f", 0.5, 0, 0.5], ["Pu", "2i", 0.0141, 0.5077, 0.7498], ["O", "2i", 0.3085, 0.8533, 0.4311], ["O", "2i", 0.3381, 0.8603, 0.9271], ["O", "2i", 0.3688, 0.5126, 0.7395], ["H", "2i", 0.1887, 0.9512, 0.3515], ["H", "2i", 0.2493, 0.779, 0.5046], ["H", "2i", 0.3484, 0.9641, 0.8432], ["H", "2i", 0.3952, 0.616, 0.8013], ["H", "2i", 0.4749, 0.7948, 0.9937], ["H", "2i", 0.4936, 0.6105, 0.3014], ["F", "2i", 0.0286, 0.1514, 0.2041], ["F", "2i", 0.064, 0.6373, 0.4868], ["F", "2i", 0.0899, 0.7367, 0.1583], ["F", "2i", 0.203, 0.3601, 0.0047], ["F", "2i", 0.3102, 0.1638, 0.6988], ["F", "2i", 0.3339, 0.256, 0.3344]], "relaxed_in": "r²SCAN+U (U = 1 eV on Pu)", "before_relaxation": {"source": "a calculated one from the Open Quantum Materials Database", "left_out_as_compressed": true, "compared_with": "the relaxed cell, which is over 3% larger"}}, "notes_on_the_results": {"notes": ["DFT reaches this structure both by itself and after a learned potential has taken the relaxation's first steps. No distortion of lower symmetry was looked for, except any that an order of spins or orbitals brings, so the crystal may be unstable against one.", "The lowest orders that were compared lie within 1 meV per magnetic atom of each other, so in this method the crystal would order only below about 10 K, if at all, unless other pairs of spins couple more strongly.", "The crystal's relaxation began in space group C2/c with 34 atoms in the primitive cell, and didn't keep that symmetry.", "Through its 2 O and 4 F, each Zn shares corners with 4 Pu. Through its 1 O and 8 F, Pu shares edges with 2 Pu, and corners with 4 Zn.", "The formation energy is relative to hcp Zn, Pu's fitted energy, O₂'s fitted energy, H₂ molecules and F₂'s fitted energy.", "The magnetic order is undecided, since the lowest states are too close to rank with confidence.", "Occupations of the f shells' natural orbitals, out of 1 for each spin, with U = 1 eV on Pu: Pu, majority 0.99 × 4, 0.09, 0.08 × 2 and minority 0.07 × 3, 0.05 × 2, 0.03 × 2. These 5f orbitals are found without spin–orbit coupling, which would mix them, so the real states are combinations of them.", "The electrons with a U may settle in several states, and this is the lowest that a search found in this cell. The orbitals with a U have less symmetry than the starting structure, and the atoms were free to follow. An order of f orbitals can distort a crystal far more here than it really does.", "The band gap is direct, at a point near k = (0.28, 0.28, 0.28). Both edges of the gap belong to the majority spin. The valence bands are as high at the zone-boundary point k = (0.5, 0.5, 0.5), to within 0.01 eV. The conduction bands are as low at a point near k = (0.15, 0.3, 0.17), to within 0.01 eV. Here k is in the reciprocal axes of the conventional cell."]}, "run_times": {"relaxation_and_ground_state": ["The learned potential PET-OMat, first guess at the structure, which DFT may not use (34 atoms): 11 s on 4 vCPUs (Intel Xeon).", "r²SCAN+U single point, 30 runs (spin-polarised): from 18 s (34 atoms, 3×3×3 k-mesh, light settings) to 5.1 min (68 atoms, 72 k-points) on 16 vCPUs (Intel Xeon), summing to 52 min.", "r²SCAN+U search for the lowest filling of the orbitals, 5 runs (34 atoms, spin-polarised, light settings): from 82 s (12 k-points) to 7.8 min (15 k-points) on 4 vCPUs (Intel Xeon), summing to 26 min.", "r²SCAN+U relaxation, 8 runs (34 atoms, spin-polarised): from 71 s (3×3×3 k-mesh, 2 steps) to 13 min (48 k-points, 23 steps) on 16 vCPUs (Intel Xeon), summing to 50 min.", "r²SCAN+U single point with band energies, 4 runs (34 atoms, spin-polarised): from 48 s (3×3×3 k-mesh, bands at 21 k-points) to 4.8 min (144 k-points, bands at 127 k-points) on 16 vCPUs (Intel Xeon), summing to 12 min.", "r²SCAN+U+SOC single point with band energies (34 atoms, 3×3×3 k-mesh, bands at 21 k-points): 6.3 min on 16 vCPUs (Intel Xeon).", "Together these used 34 vCPU-hours."]}}